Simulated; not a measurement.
{"formula": "La3Y", "space_group": "Cmmm", "property": "orbital make-up of the electronic states", "method": {"name": "r²SCAN, with Löwdin's projections of the states", "program": "our DFT code", "known_error": "In our tests on 61 crystals, our DFT code and VASP agreed within 0.05 eV on a centre and 1 point on a share nine times in ten, but another choice of orbitals often changes a share by 10 to 60% of itself, and typically moves a centre by 0.1 eV, or by 0.3 for an early metal's d and 0.7 for a metal's p."}, "notes": ["Our DFT code projects the states on free atoms' orbitals, made orthogonal by Löwdin's method, and our own script averages over energy, so counts and shares are approximate.", "A shell's centre is the mean energy of the middle 80% of its filled states, over all its element's atoms, and its marks are the means around their 10% and 90% points. Its count includes its share of the bonds, so a formally empty shell has one too.", "Energies are from the Fermi level, and states are counted down to −12 eV, or −17 for La 5d and Y 4d. A shell may have gaps between its marks, so its centre is a mean and needn't be a level. Weight in a distant band can pull a mark far out, and the centre too.", "Densities of states are of both spins, and are converged to about 5%, except beside narrow peaks and in dips. Those at the Fermi level are averaged over about 0.1 eV, so beside a steep edge they take in its tail.", "The rest of the states lies in shells that aren't named, such as most elements' outer s, or in no orbital, as between the atoms. Most metals' empty p shells aren't projected on, so their neighbours' counts and shares take in part of that weight.", "The d shells of La and Y are wide enough to take in part of the neighbours' states, so their weight in the filled states and at the Fermi level can be too high.", "The f shell of La is empty in the free atom, so its count is mixed in from other states, and its weight in the filled states and at the Fermi level depends much on the projection."], "caution": "The crystal's structure or ground state is in some doubt; see the notes after the results.", "values": {"filled_shells": {"La 5d": {"electrons_per_atom": 2.4, "centre_eV": -0.93, "lower_mark_eV": -1.8, "upper_mark_eV": -0.2}, "La 4f": {"electrons_per_atom": 0.1, "centre_eV": -0.56, "lower_mark_eV": -1.3, "upper_mark_eV": -0.1}, "Y 4d": {"electrons_per_atom": 1.8, "centre_eV": -0.84, "lower_mark_eV": -1.6, "upper_mark_eV": -0.2}}, "states_at_the_fermi_level_per_eV_per_atom": 1.49, "mean_states_per_eV_per_atom_in_ranges_from_the_fermi_level": {"−1.5 to 0 eV": 1.5, "−0.3 to 0 eV": 1.18, "0 to 0.3 eV": 1.54, "0 to 1.5 eV": 1.72}, "shares_at_the_fermi_level_percent": {"La 5d": 63, "Y 4d": 22, "La 4f": 7, "the rest": 8}, "states_at_the_fermi_level_per_eV_per_atom_of_its_element": {"La 5d": 1.25, "La 4f": 0.15, "Y 4d": 1.31}}, "structure": {"cell": {"a": 7.382, "b": 10.461, "c": 3.737}, "sites": [["La", "2a", 0, 0, 0], ["La", "4f", 0.25, 0.25, 0.5], ["Y", "2b", 0.5, 0, 0]], "relaxed_in": "r²SCAN", "starting_structure": "a calculated one from the Alexandria database"}, "ground_state": {"method": "r²SCAN", "program": "our DFT code", "energy_above_hull_meV_per_atom": 23, "magnetic_order": "none"}, "notes_on_the_results": {"notes": ["Within 1.5 eV of the Fermi level the density of states, per eV and atom and averaged over about 0.1 eV, is highest (2.00) at +0.90 eV. Within 1.5 eV of the Fermi level it is lowest (0.95) at −0.25 eV.", "The remaining notes are on the crystal's structure and ground state.", "Another structure of this formula, one built by analogy with a form of Nd₃Y, in space group P-6m2, lies 17 meV per atom below the crystal."]}, "run_times": {"this_property": ["Our DFT code, r²SCAN single point with density of states (4 atoms, 360 k-points, 2,178-point k-mesh for the density of states): 43 s on 4 vCPUs (AMD EPYC)."]}}